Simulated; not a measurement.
{"formula": "SrCa3Te4", "space_group": "Cmmm", "property": "point defect", "of": {"defect": "Ca vacancy", "site": ["Ca", "4f", 0.25, 0.25, 0.5]}, "method": {"name": "r²SCAN+rVV10 supercell at one k-point, searched from several starting structures in PBEsol, corrected for its size, and set against HSE06's band edges", "program": "VASP 6.6.1, with our DFT code for the band edges and the permittivity, and pydefect 0.10.1 for the correction", "known_error": "This sort of defect wasn't checked systematically, but donors' levels deeper than 0.1 eV were 0.4 eV from measured ones on average, and anion vacancies' 0.6 eV, and localised holes were up to 0.8 eV too deep; formation energies were 0.5 eV off for Schottky and Frenkel pairs, nearly all in halides, and a like calculation of neutral oxygen vacancies was 0.8 eV off."}, "notes": ["At a charge of 0 or above, the vacancy's holes can bond the anions around it in many ways. So further starting structures brought those anions together, or moved one towards the empty site. The most promising new structures, if any, were also relaxed in r²SCAN+rVV10, and count where it finds them clearly lower. A still lower one isn't ruled out.", "The remaining notes are on the crystal's structure and ground state.", "The gap in r²SCAN+rVV10 is typically 20 to 30% too narrow, by our tests.", "With spin–orbit coupling a gap in r²SCAN+rVV10 is usually too narrow, so it needn't be nearer the real one than the gap without."], "caution": "Some of these results are doubtful; see the notes after them.", "values": {"host_band_gap_eV": 2.31, "stable_charges": null, "transition_levels": [{"charges": "0/-1", "above_valence_band_eV": null, "below_conduction_band_eV": null}, {"charges": "-1/-2", "above_valence_band_eV": 0.48, "below_conduction_band_eV": 1.83, "kind": "hole localised at the defect"}], "formation_energy_with_fermi_level_at_valence_band_top_eV": {"+2": 1.69, "0": null, "-1": 2.5, "-2": 2.98}, "formation_energy_with_fermi_level_in_mid_gap_eV": 0.66, "growth_for_these_energies": {"favours_the_defect": "most", "chemical_potentials_from_elements_at_0_K_eV": {"Ca": -3.85}, "in_equilibrium_with": ["the phases into which the crystal would decompose, in its place", "elemental Te", "solid CaTe from the Materials Project"]}, "opposite_growth": {"chemical_potentials_from_elements_at_0_K_eV": {"Ca": 0.0}, "in_equilibrium_with": ["the phases into which the crystal would decompose, in its place", "elemental Ca"], "adds_to_formation_energy_eV": 3.85}, "unpaired_electrons": {"-1": 1, "-2": 0}}, "structure": {"cell": {"a": 9.095, "b": 12.858, "c": 4.545}, "sites": [["Sr", "2a", 0, 0, 0], ["Ca", "2b", 0.5, 0, 0], ["Ca", "4f", 0.25, 0.25, 0.5], ["Te", "4h", 0.2586, 0, 0.5], ["Te", "4i", 0, 0.2543, 0]], "relaxed_in": "r²SCAN+rVV10", "starting_structure": "a calculated one from the Alexandria database"}, "ground_state": {"method": "r²SCAN+rVV10", "program": "our DFT code", "energy_above_hull_meV_per_atom": 9, "magnetic_order": "none"}, "notes_on_the_results": {"notes": ["Charges from +4 to −2 were calculated, in a supercell of 48 atoms whose images lie 12.0 Å apart. There, at one mean-value k-point, away from Γ, VASP relaxed 33 defect structures with PBEsol, and then, with r²SCAN+rVV10, the best at each charge that the defect held. A relaxation stops, often at its first step in the second functional, once it is predicted to gain under 4 meV more in the first or 8 meV in the second, and that gain is counted. One that runs out of steps may have up to 50 meV left. The size correction (after Kumagai and Oba) uses a static permittivity of 11.2. Of two sites it is on the one that is lowest at a charge of −2, by 0.33 eV in PBEsol. Its other charges were started only there, and on another site its levels may differ.", "Aligned by the mean electrostatic potential, HSE06's valence-band top lies 0.24 eV below r²SCAN+rVV10's, and its conduction-band bottom 0.16 eV above r²SCAN+rVV10's, whose gap is 1.91 eV with the supercell's settings. These values leave out spin–orbit coupling, which narrows the ground state's gap by 0.27 eV. Unless it is said below, a deep level stays put while those edges move, so its depth changes by that edge's shift.", "The level (0/−1) isn't given: a further hole may well be held like the one before it, but this method can't show how deeply. At the level (−1/−2) the hole is localised on a single Te (one with 3 Ca and 2 Sr neighbours). Its energy is taken from the orbital that it empties, in the distorted cell with that orbital filled, since r²SCAN would spread it out, and moves with the valence-band top from r²SCAN to HSE06. In our tests holes that spread this far over their neighbours came out 0.2 to 0.3 eV too deep in a cell of the usual size.", "At a charge of −2, its 6 nearest Te (at first 3.22 Å away) move about 0.1 Å outwards. At a charge of +2, one Te atom nearby moves 2.6 Å, into the empty site, and then has 4 Te at 3.06 to 3.13 Å. At a charge of −1 the defect has the localised hole. 46% of its orbital is on one Te, with 6% on another Te, 4.4 Å away. The first Te's 3 bonds to Ca, of 3.12 Å, lengthen by between 0.05 and 0.17 Å, and its 2 bonds to Sr, of 3.23 Å, lengthen by 0.09 Å.", "These energies put the crystal 9 meV per atom above its competing phases of other formulas, which is within the functional's error, so it is taken as level with them, which narrows the chemical potentials' range or fixes them.", "The following capture's numbers are only for information, and aren't settled, since the energy of one of its two charges isn't. At a charge of +2 the defect can capture an electron from the conduction-band bottom, which frees 1.58 eV. The atoms then move, by 7.1 amu^½ Å in mass-weighted distance, and give 0.73 eV to phonons, so the emission peaks at 0.85 eV. Of that relaxation, 0.12 eV is the correction for the cell's size, mostly for the ions' polarisation beyond it. The motion and its forces are only those within the cell. By the forces that set off that motion, the phonons' mean energy is 11 meV, and so the Huang–Rhys factor is 67. That makes the band 0.21 eV wide at half its height in the cold, and 0.46 eV at 300 K. The two states' parabolas cross 0.25 eV up, which is the classical barrier to capture without light. Any error in HSE06's gap passes into these energies. This capture is at the level (+2/+1), 0.73 eV above the valence-band top and 1.58 eV below the conduction-band bottom. That isn't among the levels above, since the state at a charge of +1 misses being stable by 0.46 eV where it comes nearest. In that state, with one unpaired electron and 52% of the atoms' spin on one Te, one Te atom nearby moves 2.3 Å towards the site, and then has 4 Te at 3.00 to 3.52 Å.", "These further numbers aren't settled. By r²SCAN+rVV10's own states, at +4, +3, +2, +1, 0 and −2, without the trapped one, (+2/−2) lies 0.32 eV above the valence-band top.", "Whether a charge more positive than 0 is stable isn't known, since that turns on an energy that this method can't give.", "These numbers aren't settled, and are only for information. The charges that came out stable are +2, −1 and −2. With the Fermi level at the valence-band top, the formation energy came out at 2.42 eV at a charge of +1 and 2.45 eV or less at 0. A bound isn't a run's energy, but that of the next charge with a weakly bound carrier added. Counted from the valence-band top, the runs put the level (+2/−1) at 0.27 eV.", "With the Fermi level less than 0.82 eV below the conduction-band bottom its energy is below zero, so it would form until it had pushed the Fermi level back.", "At a charge of +2 it has in effect become Te on Ca's site beside a vacancy of Te. No barrier to that change was calculated, so a plain vacancy may persist, with other levels. Only the nearest neighbours are listed, so longer bonds may be left out."]}, "run_times": {"this_property": ["Our DFT code, r²SCAN single point, 2 runs (8 atoms): 9 s (32 k-points) and 18 s (128 k-points) on 4 vCPUs (AMD EPYC).", "Our DFT code, r²SCAN single point with band energies, 2 runs (8 atoms, 32 k-points): 10 s (bands at 15 k-points) and 16 s (bands at 63 k-points) on 4 vCPUs (AMD EPYC).", "Our DFT code, HSE06 single point with band energies (8 atoms, 45 k-points, bands at 1 k-point): 47 s on 16 vCPUs (Intel Xeon).", "Our DFT code, r²SCAN single point with band energies (8 atoms, 105 k-points, bands at 4 k-points): 10 s on 4 vCPUs (Intel Xeon).", "Our DFT code, r²SCAN DFPT Γ-point phonons, permittivity and Born charges with their ground state (8 atoms, 54 k-points, further k-points of its own for the field's response): 1.9 min on 16 vCPUs (Intel Xeon).", "pydefect, finite-size charge corrections, 38 runs: 2 to 5 s each on 4 vCPUs, summing to 96 s.", "Its runs, timed or not, include those on the perfect crystal, and any on an element, but not those behind its hull of competing phases."]}}